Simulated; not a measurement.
{"formula": "Y2RuGa3", "space_group": "R-3m", "property": "plasma frequency and Fermi velocity", "method": {"name": "r²SCAN", "program": "The DFT code and BoltzTraP2 26.3.1", "known_error": "In our tests on 28 metals, its plasma frequencies missed the measured ones by 13% in the median and were mostly too high, most of all in the magnets Fe and FeSn, at 1.7 and 2.6 times the measured."}, "notes": ["BoltzTraP2 interpolated the bands from 189 irreducible k-points. The sums over the Fermi surface are at 300 K, without spin–orbit coupling. The plasma frequency is Drude's, unscreened. All electrons are taken to have one mean free path λ, which isn't calculated. Correlations that make electrons heavier are left out."], "structure": {"cell": {"a": 5.425, "c": 13.077}, "sites": [["Y", "6c", 0, 0, 0.3735], ["Ru", "3a", 0, 0, 0], ["Ga", "9d", 0.5, 0, 0.5]], "relaxed_in": "r²SCAN", "starting_structure": "a calculated one from the Alexandria database"}, "values": {"plasma_frequency_eV": 3.93, "rms_fermi_velocity_1e5_m_per_s": 4.26, "resistivity_times_mean_free_path_1e-16_ohm_m2": 14.5, "lowest_plasma_frequency_eV": 3.54, "highest_plasma_frequency_eV": 4.12, "resistivity_times_mean_free_path_along_best_axis_1e-16_ohm_m2": 13.7, "resistivity_times_mean_free_path_along_worst_axis_1e-16_ohm_m2": 16.5}, "ground_state": {"method": "r²SCAN", "program": "dft", "energy_above_hull_meV_per_atom": 67, "magnetic_order": "none"}, "notes_on_the_results": {"notes": ["The plasma frequency is 4.12 eV in the ab plane and 3.54 along c, with a root mean square of 3.93. On their own k-mesh, these sums have 0.61 states per eV and atom at the Fermi level.", "The resistivity times λ is 13.7 × 10⁻¹⁶ Ω m² in the ab plane and 16.5 along c, with a harmonic mean of 14.5.", "The remaining notes are on the crystal's structure and ground state.", "The crystal lies 67 meV per atom above another structure of this formula, one from Alexandria in space group P6_3/mmc."]}, "run_times": {"this_property": ["r²SCAN single point with band energies, 2 runs (6 atoms, 432 k-points): 16 s (bands at 85 k-points) and 23 s (bands at 189 k-points) on 4 vCPUs (Intel Xeon).", "r²SCAN single point with band energies (6 atoms, 432 k-points, bands at 320 k-points): 9 s on 16 vCPUs (Intel Xeon).", "BoltzTraP2, band interpolation and Boltzmann transport, 2 runs (6 atoms): 6 s (4 bands, 85 irreducible k-points) and 7 s (5 bands, 189 irreducible k-points) on 4 vCPUs (AMD EPYC).", "Together these used 5.9 vCPU-minutes."]}}